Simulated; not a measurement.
{"material": "amorphous Nb₅₈Si₄₂ oxide", "nominal_atomic_percent": {"Nb": 17.63, "O": 69.6, "Si": 12.77}, "how_its_cells_were_made": "The learned potential PET-MAD-S 1.6 cooled 6 melts of about 102 atoms (starting temperature 3700 to 4400 K) at 82 to 97 K/ps, with its pressure corrected to DFT's, to 45% of their starting temperature, and then to 300 K in a few ps. VASP, in r²SCAN+rVV10 without spin, then relaxed each glass's atoms and volume at 0 K. Springs kept the hot anions from pairing. So fast a quench leaves more disorder than a real glass has, and the composition may really crystallise or unmix.", "cell": "Number 2 of 6. One cell's values scatter about the glass's.", "atoms_in_the_cell": {"Nb": 18, "O": 71, "Si": 13}, "structure": {"method": "A learned potential's quench, last relaxed in r²SCAN+rVV10 by our DFT code.", "cubic_cell_side_angstrom": 11.615, "positions_angstrom": {"Nb": [[7.21, 7.23, 6.84], [2.31, 2.92, 2.12], [2.19, 6.5, 7.14], [8.56, 10.37, 7.17], [11.57, 11.4, 5.48], [3.68, 5.91, 0.02], [10.23, 0.02, 1.85], [7.42, 1.98, 0.72], [5.34, 10.23, 7.32], [5.88, 9.34, 4.36], [0.8, 3.34, 6.08], [3.8, 2.86, 10.94], [1.01, 11.5, 0.06], [9.24, 4.68, 5.16], [3.9, 1.94, 7.64], [7.2, 6.8, 10.96], [2.75, 8.96, 9.63], [2.83, 11.61, 3.27]], "O": [[3.59, 6.3, 4.24], [4.49, 9.59, 5.76], [1.27, 5.84, 11.3], [7.37, 8.43, 0.27], [3.55, 4.13, 0.97], [2.37, 10.44, 10.67], [10.82, 11.4, 3.55], [8.93, 7.67, 2.12], [8.87, 6.16, 6.08], [3.54, 7.53, 10.55], [7.03, 9.33, 2.83], [1.21, 5.96, 8.66], [2.2, 10.9, 1.76], [5.54, 6.05, 11.56], [1.61, 1.53, 3.09], [4.45, 8.55, 3.24], [2.49, 2.19, 6.57], [9.53, 5.45, 3.39], [11.11, 6.37, 1.49], [6.54, 5.46, 7.15], [8.89, 1.32, 1.83], [7.64, 3.98, 4.43], [10.79, 4.24, 11.49], [0.18, 9.5, 5.31], [2.41, 1.93, 0.34], [5.41, 4.64, 3.13], [0.91, 4.14, 1.79], [3.36, 1.7, 9.41], [0.16, 0.3, 9.99], [8.97, 10.25, 1.37], [7.34, 3.66, 1.7], [4.03, 6.05, 7.44], [7.35, 7.03, 9.23], [2.05, 4.73, 6.3], [3.57, 4.61, 10.18], [11.19, 4.35, 5.12], [11.59, 3.4, 7.75], [8.67, 8.53, 7.06], [4.91, 11.24, 3.58], [11.57, 1.16, 1.05], [2.96, 3.82, 3.68], [1.87, 8.21, 3.55], [9.2, 3.38, 6.65], [10.62, 6.34, 10.0], [5.49, 2.53, 11.37], [3.21, 6.78, 1.68], [3.97, 1.55, 2.43], [9.46, 4.07, 9.18], [4.83, 0.52, 6.96], [7.01, 10.91, 8.11], [6.25, 2.06, 3.51], [8.17, 1.96, 10.8], [0.27, 11.55, 7.38], [9.79, 10.61, 8.61], [8.5, 5.48, 11.25], [1.93, 11.24, 4.8], [4.94, 3.5, 7.93], [10.94, 7.62, 3.8], [4.73, 4.31, 5.57], [9.98, 1.53, 8.46], [11.43, 10.32, 0.67], [1.05, 7.1, 5.77], [0.95, 8.2, 10.06], [0.2, 1.68, 5.31], [6.95, 10.27, 5.65], [9.65, 11.3, 5.96], [6.53, 7.65, 5.13], [4.18, 9.99, 8.77], [6.26, 0.5, 1.37], [2.4, 8.26, 7.86], [5.98, 8.38, 7.58]], "Si": [[10.12, 6.77, 2.72], [9.99, 3.07, 8.02], [9.82, 4.98, 10.43], [5.45, 0.91, 2.7], [0.62, 8.13, 4.6], [10.89, 0.2, 8.65], [0.59, 6.66, 9.98], [8.09, 8.96, 1.66], [0.19, 5.14, 0.77], [6.68, 3.62, 3.19], [3.26, 7.48, 3.16], [5.06, 4.86, 7.04], [4.16, 4.79, 4.15]]}}, "density": {"method": "The volume that VASP's r²SCAN+rVV10 gave after the learned potential's quench.", "known_error": "It was 4% from the measured density (root mean square) in 45 oxide glasses and dense films.", "g_per_cm3": 3.36}, "thermal_conductivity": {"method": "Calculated by the harmonic theory of Allen and Feldman, in r²SCAN+rVV10 without spin, by our plane-wave PAW DFT code. That relaxed the cell's atoms again at its volume, to 0.003 eV/Å, and found its force constants by perturbation theory, at 500 eV and Γ. They were interpolated to 4×4×4 wavevectors, with the long-ranged forces of the Born charges. A mode's diffusivity sums its couplings to the others by the heat flux, and we gave that sum's delta function a Gaussian's standard deviation of 1.2 meV, which is four spacings of the lower half of the modes. The modes have Bose–Einstein statistics, and the structure is frozen at every temperature. Anharmonicity, the long free paths of sound waves, any electrons' heat and a film's interfaces are left out.", "known_error": "It usually reads low, and it failed its check on films. For about 55 bulk oxide glasses at room temperature, it gave a median 0.8 of the measured value, and 0.65 to 1.1 for eight in ten. About a quarter of those were measured as diffusivities, which we multiplied by our own heat capacities. For 19 oxide and nitride films the median was 0.8 too, but that range was 0.5 to 1.6, and it predicted the changes between one laboratory's films no better than assuming none. In–Zn and In–Ga–Zn oxides read 0.45 to 0.75, and no oxide of Hf or Zr could be checked. Other temperatures are nearly unchecked, and the cold values can be much lower still, as Si₃N₄'s was at 100 K.", "cautions": ["Some of these results are doubtful; see the notes after them."], "at_300_k_w_per_m_k": 0.721, "along_x_y_and_z_at_300_k_w_per_m_k": [0.718, 0.718, 0.727], "by_temperature_w_per_m_k": {"100 K": 0.397, "150 K": 0.523, "200 K": 0.609, "250 K": 0.672, "300 K": 0.721, "400 K": 0.789, "500 K": 0.831, "600 K": 0.858}, "notes_on_the_results": {"cautions": ["In this cell, some interpolated modes away from Γ are imaginary, and are left out."]}}, "dielectric_response": {"method": "Perturbation theory in r²SCAN+rVV10 by our DFT code, on a shifted 2×2×2 mesh, with the ions' part from the harmonic modes at Γ. One soft mode can dominate that part in a cell.", "known_error": "These weren't themselves checked against measurements. In 356 oxide cells both constants were a median 2% above those of a method in VASP, whose static constant erred by about 25% against measured oxides. That one was 1.6 to 1.8 times too high for five of nine films with much La or Zr, and only 0.4 to 0.6 of the four highest measured constants, those of Nb₂O₅, SrTa₂O₆, LaLuO₃ and a bismuth borate.", "electronic_dielectric_constant": 3.35, "static_dielectric_constant": 13.7, "mean_born_charges_e": {"Nb": 5.73, "O": -2.14, "Si": 3.75}}, "run_times": ["r²SCAN+rVV10 relaxation, perturbation theory with a field and Allen–Feldman sums in our DFT code (102 atoms): 591 s on 16 vCPUs (AMD EPYC)."]}